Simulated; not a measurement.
{"formula": "Tl5IF4", "space_group": "C2/m", "property": "spin–orbit splittings at the band edges", "method": {"name": "r²SCAN with spin–orbit coupling", "program": "dft", "known_error": "In our tests on 11 semiconductors with no atom heavier than tellurium, r²SCAN's split-off energies were typically 5% under the measured ones (in Carrier and Wei, arXiv:cond-mat/0403409), while its gaps are usually too narrow, and its spin splittings have had only one test against measurement (Sakano et al., arXiv:1205.3005)."}, "notes": ["The bands, and so the gap, were made self-consistent with spin–orbit coupling, with no atom moved.", "The crystal has an inversion, which with time reversal keeps every level twofold, so no band's spins are split.", "Coordinates of k are in the reciprocal axes of the conventional cell.", "The remaining notes are on the crystal's structure and ground state.", "Without spin–orbit coupling, the gap in r²SCAN+rVV10 of a halide of Tl or Pb is typically about 10% too narrow.", "With spin–orbit coupling a gap in r²SCAN+rVV10 is usually too narrow, so it needn't be nearer the real one than the gap without."], "caution": "Some of these results are doubtful; see the notes after them.", "structure": {"cell": {"a": 12.737, "b": 3.959, "c": 10.802, "beta": 117.52}, "sites": [["Tl", "2a", 0, 0, 0], ["Tl", "4i", 0.1892, 0, 0.8353], ["Tl", "4i", 0.3515, 0, 0.6397], ["I", "2c", 0, 0, 0.5], ["F", "4i", 0.2042, 0, 0.2366], ["F", "4i", 0.4541, 0, 0.1502]], "relaxed_in": "r²SCAN+rVV10", "starting_structure": "a calculated one from the Alexandria database"}, "values": {"r²SCAN_gap_without_the_coupling_eV": 2.04, "r²SCAN_gap_with_the_coupling_eV": 1.73, "valence_top_at": "zone-boundary point k = (1, 0, −0.5)", "conduction_bottom_at": "zone-boundary point k = (0.5, 0.5, −0.5)", "valence_spin_splitting_meV": 0, "valence_spin_splitting_coefficient_α_eV_Å": 0, "conduction_spin_splitting_meV": 0, "conduction_spin_splitting_coefficient_α_eV_Å": 0}, "ground_state": {"method": "r²SCAN+rVV10", "program": "dft", "energy_above_hull_meV_per_atom": 66, "magnetic_order": "none"}, "notes_on_the_results": {"notes": ["Without the coupling, the valence edge at Γ has three levels within 901 meV. With it, the second pair of levels there lies 380 meV lower than the first, and the third 1.06 eV lower. The closest fit to one threefold level has a split-off energy of 470 meV. That doesn't count as a value, since levels so far apart may be unrelated, and fit by chance.", "Without the coupling, the conduction edge isn't a threefold level that lies clear of the other bands, so it gets no split-off energy."]}, "run_times": {"this_property": ["r²SCAN single point, 2 runs (10 atoms): 8 s (36 k-points) and 13 s (180 k-points) on 4 vCPUs (Intel Xeon).", "r²SCAN single point with band energies (10 atoms, 36 k-points, bands at 102 k-points): 13 s on 16 vCPUs (Intel Xeon).", "r²SCAN single point with band energies, 2 runs (10 atoms, 36 k-points): 8 s (bands at 29 k-points) and 8 s (bands at 22 k-points) on 4 vCPUs (Intel Xeon).", "r²SCAN+SOC single point with band energies (10 atoms, 36 k-points, with a search for the band edges over many further k-points): 14 s on 16 vCPUs (Intel Xeon).", "Together these used 9.7 vCPU-minutes."]}}